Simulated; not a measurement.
{"material": "amorphous SiO₂/largely crystalline HfO₂ with an oxide layer of 75% Ge and 25% Sr", "family": "dipole layers between amorphous silica and largely crystalline hafnia", "design": {"dopant": "Ge", "codopant": "Sr", "share": 25}, "added_cations_1e14_per_cm2": {"Ge": 5.44, "Sr": 1.81}, "method": "Learned potentials made this structure. NEP89 quenched the two films, and PET-MAD relaxed them, and then, with every mass set to 25 u, melted the middle of the stack at 5000 K, held it at 3200 K for 4.5 ps, cooled it to 1400 K in 9 ps and then to 100 K, and relaxed it. r²SCAN at 500 eV (PAW, Γ point, dipole correction) then relaxed it for up to 12 steps, towards 0.12 eV/Å. Atoms tagged 0 stayed where the potentials put them, and those tagged 2 moved as one body. The undoped stacks' and crystalline oxides' values were calculated beforehand in the DFT code, with the same PAW files. A threshold shift is the vacuum step of a blank, which is the same stack with a layer of HfO₂, less this stack's.", "check_against_measurements": "This method missed its check: for six elements, differences between mean shifts were 0.32 V off, where 0.25 was allowed and predicting no change gives 0.44. That supports a large change's direction, and not its size. The other quantities are unchecked. No measured shift was compared for Ge. Measured with Sr alone, in other stacks: the most negative of five caps of unknown dose (Kirsch et al., Applied Physics Letters, 2008), whose shifts were 0.25 to 0.6 V in size (Sivasubramani et al., VLSI Symposium 2007).", "limits": "There is no silicon channel, gate metal or fixed charge, and the layer was put at the interface by hand. The potentials have no explicit long-range electrostatics. PET-MAD's energies favour large dipoles more than r²SCAN's do, so it probably exaggerates differences between layers. The slab's free faces can set its gap. The melt's height is fixed by an assumed volume for each oxide, which the added thickness mostly repeats.", "note": "This is one small glass. Its step scatters from glass to glass by 0.6 to 1.2 V, depending on the layer, so only the mean of many is a prediction. A state's shares are as the DFT code divides it among the atoms, and another division would give other shares.", "zero_of_the_shifts": "The blank only adds HfO₂ to HfO₂, which should shift nothing, yet its vacuum step lies 0.26 ± 0.05 V from that of the stack with no layer, for an unknown cause. So the zero of these shifts is unsure by about that much, and those from the blank were mostly more negative than the measured ones.", "threshold_shift_of_all_cells_V": {"mean": -0.5, "standard_error": 0.07, "cells": 128, "mean_from_the_stack_with_no_layer": -0.235}, "r2SCAN": {"vacuum_step_hafnia_less_silica_eV": -2.059, "slab_gap_eV": 3.158, "highest_filled_state_shares": {"O": 0.93, "Si": 0.05, "Hf": 0.0, "Ge": 0.0, "Sr": 0.02}, "lowest_empty_state_shares": {"O": 0.55, "Si": 0.01, "Hf": 0.16, "Ge": 0.27, "Sr": 0.01}, "threshold_shift_V": 0.419, "largest_force_left_eV_per_angstrom": 0.078, "dopants": {"Ge": {"effective_coordination_number": 4.25, "oxygen_bond_angstrom": 1.778, "share_of_its_oxygens_on_Si": 0.32, "share_of_its_oxygens_on_Hf": 0.55}, "Sr": {"effective_coordination_number": 4.34, "oxygen_bond_angstrom": 2.469, "share_of_its_oxygens_on_Si": 0.57, "share_of_its_oxygens_on_Hf": 0.29}}, "Si_O_Si_bridges": 43, "oxygens_on_one_Si": 10, "O_O_bonds": 0}, "HSE06_on_that_structure": {"vacuum_step_hafnia_less_silica_eV": -2.166, "slab_gap_eV": 4.314}, "structure_from_the_learned_potentials": {"cell_angstrom": [10.5, 10.5, 29.0], "elements": "O O Si O Si O Si O O O O Si O Si O O Si O O O O O O Si O O O O Si O O O Si Si Si O O Si O O Si O Si O O Si Si O O Si O Si Si O Si Si O O O O O O O O O O O Si O O Si Si O O Hf Hf O O O Hf Hf O O O O Hf Hf O Hf O Hf Hf O O O O O O O Hf Hf O O O O O O O O O Hf Hf O O O Hf Hf O O Hf O Hf O O O O Hf O Hf Hf O Hf Hf O O O O O Hf O Hf O O O Ge Sr Sr O O Ge O O O Ge Ge O O O O Ge O O O O Ge O", "tags": "0000110011101101010100000011000010000101101100111010111101000110010010101112212211121221222121112122111121111221121212222122211122211222121212211111111111111111111111", "positions_angstrom": [[2.664, 7.051, 7.526], [5.564, 3.476, 7.998], [6.219, 0.589, 7.028], [2.446, 10.055, 8.938], [4.361, 4.305, 11.818], [5.7, 0.439, 10.554], [6.163, 3.412, 6.497], [1.375, 8.033, 5.494], [7.958, 3.836, 14.244], [6.776, 6.794, 10.178], [0.36, 6.926, 12.115], [8.824, 4.387, 7.315], [4.84, 5.868, 11.756], [7.282, 10.234, 14.47], [7.292, 1.156, 8.14], [1.007, 5.235, 10.361], [5.41, 6.345, 6.004], [4.151, 7.266, 9.77], [6.736, 7.254, 5.694], [8.948, 8.655, 11.957], [0.376, 8.959, 7.745], [8.032, 5.595, 7.995], [9.531, 3.603, 8.556], [0.558, 3.048, 8.578], [3.46, 4.846, 8.576], [6.916, 9.828, 6.293], [5.153, 3.674, 13.124], [7.333, 2.561, 10.415], [0.179, 8.973, 6.147], [4.008, 6.889, 5.31], [3.392, 2.081, 8.598], [5.607, 4.732, 5.68], [1.256, 3.947, 11.343], [7.649, 8.38, 6.485], [3.836, 6.4, 8.453], [9.908, 4.815, 6.175], [5.872, 1.86, 6.031], [9.789, 7.728, 12.992], [5.21, 6.528, 7.602], [1.41, 7.709, 9.809], [9.414, 9.995, 11.138], [7.77, 8.082, 8.096], [5.337, 7.151, 10.88], [9.397, 6.825, 9.856], [9.162, 8.438, 5.848], [3.307, 0.58, 7.975], [7.966, 6.808, 9.067], [9.953, 0.526, 12.3], [0.177, 9.852, 10.195], [0.934, 4.253, 6.069], [2.748, 4.099, 12.013], [4.21, 3.451, 8.862], [7.066, 1.146, 9.814], [6.64, 0.194, 13.023], [1.142, 9.149, 9.13], [5.419, 10.192, 11.986], [0.987, 2.714, 5.448], [4.651, 3.525, 10.432], [1.383, 4.032, 7.599], [1.86, 5.415, 5.436], [4.829, 0.07, 7.724], [1.08, 2.828, 10.118], [8.195, 0.062, 10.328], [2.594, 0.757, 6.52], [7.766, 3.491, 6.516], [4.01, 0.083, 12.757], [0.278, 0.039, 5.64], [2.464, 6.873, 5.906], [5.435, 8.553, 11.718], [0.528, 1.597, 7.829], [0.381, 6.684, 10.497], [1.073, 1.298, 6.299], [3.993, 4.193, 17.734], [3.281, 9.085, 15.039], [8.544, 5.14, 19.456], [2.441, 8.76, 23.27], [0.97, 8.763, 21.876], [0.202, 3.779, 12.534], [8.941, 8.771, 21.669], [2.443, 1.758, 23.269], [6.416, 0.116, 17.722], [10.018, 3.41, 20.067], [7.752, 7.103, 19.565], [1.295, 0.011, 23.69], [1.501, 3.493, 16.478], [2.442, 5.256, 23.267], [10.358, 3.509, 22.154], [7.609, 8.92, 17.731], [7.695, 5.261, 23.254], [3.74, 7.008, 23.639], [5.105, 7.01, 22.164], [3.633, 1.864, 19.584], [3.739, 0.009, 23.645], [7.481, 3.435, 19.738], [10.166, 0.03, 20.075], [5.144, 9.038, 18.171], [8.942, 1.76, 21.672], [6.147, 6.034, 14.177], [0.974, 5.258, 21.871], [5.103, 0.01, 22.166], [3.628, 5.213, 19.485], [4.903, 1.59, 18.071], [6.409, 0.158, 15.739], [2.228, 3.761, 19.603], [3.687, 8.764, 21.684], [7.435, 1.92, 17.764], [10.304, 7.252, 19.739], [4.878, 3.518, 19.996], [2.994, 5.371, 15.009], [6.217, 8.761, 21.87], [5.106, 3.509, 22.163], [0.702, 3.318, 18.314], [1.471, 7.181, 16.905], [6.219, 1.758, 21.877], [2.466, 6.89, 19.347], [10.36, 7.01, 22.152], [3.834, 8.65, 19.589], [8.992, 7.013, 23.622], [6.549, 0.008, 23.688], [7.694, 8.761, 23.255], [8.945, 5.262, 21.669], [6.385, 7.236, 17.916], [1.295, 3.51, 23.69], [8.99, 0.013, 23.632], [3.691, 1.757, 21.683], [4.402, 0.051, 20.131], [8.742, 8.852, 19.428], [1.947, 1.374, 18.608], [7.697, 1.759, 23.26], [10.357, 0.013, 22.157], [3.739, 3.506, 23.639], [3.424, 3.601, 15.849], [8.618, 1.792, 19.538], [6.219, 5.261, 21.869], [6.55, 3.514, 23.685], [1.297, 7.007, 23.685], [4.935, 6.933, 19.961], [8.99, 3.512, 23.625], [3.118, 7.2, 15.803], [3.691, 5.256, 21.683], [6.047, 3.387, 18.049], [0.973, 1.761, 21.874], [6.551, 7.012, 23.683], [7.549, 0.063, 19.626], [0.679, 0.128, 18.597], [8.573, 2.613, 12.281], [10.287, 4.568, 14.884], [3.599, 1.702, 15.137], [10.085, 1.548, 18.047], [10.364, 10.442, 13.925], [0.065, 8.706, 14.033], [10.301, 9.159, 17.945], [7.63, 6.657, 16.42], [3.166, 0.21, 14.34], [1.048, 7.732, 18.529], [5.613, 3.707, 15.898], [6.72, 5.244, 18.323], [4.554, 6.851, 17.019], [2.007, 9.296, 18.887], [7.484, 6.978, 14.764], [7.334, 8.634, 14.336], [9.791, 4.744, 17.931], [1.381, 0.639, 14.333], [8.813, 0.378, 14.661], [6.302, 4.267, 14.366], [8.992, 6.599, 13.864]]}, "structure_after_r2SCAN": {"cell_angstrom": [10.5, 10.5, 29.0], "elements": "O O Si O Si O Si O O O O Si O Si O O Si O O O O O O Si O O O O Si O O O Si Si Si O O Si O O Si O Si O O Si Si O O Si O Si Si O Si Si O O O O O O O O O O O Si O O Si Si O O Hf Hf O O O Hf Hf O O O O Hf Hf O Hf O Hf Hf O O O O O O O Hf Hf O O O O O O O O O Hf Hf O O O Hf Hf O O Hf O Hf O O O O Hf O Hf Hf O Hf Hf O O O O O Hf O Hf O O O Ge Sr Sr O O Ge O O O Ge Ge O O O O Ge O O O O Ge O", "tags": "0000110011101101010100000011000010000101101100111010111101000110010010101112212211121221222121112122111121111221121212222122211122211222121212211111111111111111111111", "positions_angstrom": [[2.664, 7.051, 7.526], [5.564, 3.476, 7.998], [6.219, 0.589, 7.028], [2.446, 10.055, 8.938], [4.321, 4.351, 11.763], [5.673, 0.466, 10.427], [6.163, 3.412, 6.497], [1.375, 8.033, 5.494], [7.964, 3.936, 14.067], [6.772, 6.802, 10.171], [0.379, 6.976, 12.074], [8.824, 4.387, 7.315], [4.805, 5.903, 11.685], [7.233, 10.333, 14.303], [7.292, 1.156, 8.14], [1.004, 5.257, 10.315], [5.41, 6.345, 6.004], [4.139, 7.314, 9.736], [6.736, 7.254, 5.694], [8.956, 8.746, 11.877], [0.376, 8.959, 7.745], [8.032, 5.595, 7.995], [9.531, 3.603, 8.556], [0.558, 3.048, 8.578], [3.46, 4.846, 8.576], [6.916, 9.828, 6.293], [5.085, 3.731, 13.081], [7.232, 2.661, 10.356], [0.179, 8.973, 6.147], [4.008, 6.889, 5.31], [3.392, 2.081, 8.598], [5.607, 4.732, 5.68], [1.24, 3.983, 11.315], [7.649, 8.38, 6.485], [3.836, 6.4, 8.453], [9.908, 4.815, 6.175], [5.872, 1.86, 6.031], [9.8, 7.817, 12.895], [5.21, 6.528, 7.602], [1.403, 7.741, 9.802], [9.428, 10.096, 11.09], [7.77, 8.082, 8.096], [5.326, 7.193, 10.838], [9.386, 6.827, 9.854], [9.162, 8.438, 5.848], [3.307, 0.58, 7.975], [7.962, 6.808, 9.06], [9.99, 0.609, 12.252], [0.174, 9.924, 10.143], [0.934, 4.253, 6.069], [2.723, 4.136, 11.976], [4.21, 3.451, 8.862], [7.034, 1.225, 9.781], [6.62, 0.293, 12.856], [1.138, 9.172, 9.119], [5.39, 10.25, 11.863], [0.987, 2.714, 5.448], [4.633, 3.521, 10.424], [1.383, 4.032, 7.599], [1.86, 5.415, 5.436], [4.829, 0.07, 7.724], [1.062, 2.838, 10.122], [8.211, 0.227, 10.344], [2.594, 0.757, 6.52], [7.766, 3.491, 6.516], [3.969, 0.159, 12.59], [0.278, 0.039, 5.64], [2.464, 6.873, 5.906], [5.422, 8.603, 11.657], [0.528, 1.597, 7.829], [0.38, 6.703, 10.464], [1.073, 1.298, 6.299], [3.957, 4.298, 17.437], [3.278, 9.212, 14.878], [8.519, 5.258, 19.122], [2.396, 8.881, 22.929], [0.926, 8.884, 21.535], [0.19, 3.857, 12.506], [8.897, 8.892, 21.328], [2.398, 1.879, 22.928], [6.347, 0.239, 17.479], [9.993, 3.527, 19.726], [7.72, 7.226, 19.281], [1.251, 0.132, 23.35], [1.522, 3.647, 16.198], [2.397, 5.377, 22.926], [10.314, 3.63, 21.813], [7.549, 9.04, 17.435], [7.651, 5.383, 22.913], [3.695, 7.13, 23.299], [5.06, 7.132, 21.823], [3.576, 2.001, 19.258], [3.694, 0.13, 23.304], [7.468, 3.548, 19.447], [10.147, 0.142, 19.726], [5.09, 9.146, 17.87], [8.897, 1.882, 21.331], [6.127, 6.125, 13.985], [0.929, 5.38, 21.53], [5.058, 0.131, 21.826], [3.588, 5.341, 19.149], [4.864, 1.72, 17.785], [6.308, 0.302, 15.512], [2.199, 3.869, 19.282], [3.643, 8.885, 21.343], [7.404, 2.029, 17.478], [10.261, 7.341, 19.391], [4.837, 3.644, 19.686], [3.019, 5.502, 14.693], [6.172, 8.883, 21.53], [5.061, 3.63, 21.823], [0.69, 3.408, 17.996], [1.419, 7.224, 16.562], [6.175, 1.88, 21.536], [2.414, 7.004, 19.009], [10.316, 7.132, 21.812], [3.762, 8.774, 19.256], [8.948, 7.135, 23.281], [6.504, 0.129, 23.348], [7.65, 8.883, 22.915], [8.9, 5.384, 21.328], [6.326, 7.352, 17.67], [1.25, 3.632, 23.35], [8.946, 0.134, 23.291], [3.647, 1.878, 21.342], [4.345, 0.169, 19.793], [8.706, 8.963, 19.094], [1.898, 1.478, 18.295], [7.652, 1.88, 22.919], [10.312, 0.134, 21.816], [3.695, 3.627, 23.299], [3.43, 3.738, 15.53], [8.593, 1.907, 19.2], [6.175, 5.383, 21.529], [6.505, 3.635, 23.344], [1.253, 7.129, 23.344], [4.887, 7.058, 19.629], [8.945, 3.633, 23.284], [3.111, 7.298, 15.512], [3.646, 5.378, 21.342], [6.022, 3.503, 17.78], [0.928, 1.883, 21.534], [6.506, 7.133, 23.342], [7.524, 0.18, 19.335], [0.632, 0.225, 18.226], [8.607, 2.696, 12.129], [10.228, 4.765, 14.805], [3.59, 1.817, 14.926], [10.055, 1.652, 17.686], [10.345, 10.511, 13.874], [0.061, 8.776, 13.957], [10.248, 9.246, 17.587], [7.62, 6.734, 16.226], [3.146, 0.319, 14.173], [0.993, 7.823, 18.166], [5.627, 3.816, 15.709], [6.673, 5.362, 18.08], [4.504, 6.939, 16.764], [1.948, 9.396, 18.519], [7.438, 7.089, 14.581], [7.216, 8.732, 14.184], [9.746, 4.822, 17.572], [1.354, 0.71, 14.301], [8.768, 0.422, 14.563], [6.319, 4.37, 14.193], [8.945, 6.708, 13.716]]}, "run_times": ["melt and quench of 2 cells with the learned potential PET-MAD, 64 runs (166 atoms): 2,012 to 7,295 s each on 4 vCPUs (AMD EPYC, Intel Xeon).", "r²SCAN relaxation, 128 runs (166 atoms): 103 to 1,021 s each on 16 vCPUs (AMD EPYC, Intel Xeon).", "HSE06 single point, 4 runs (166 atoms): 735 to 802 s each on 16 vCPUs (AMD EPYC, Intel Xeon)."]}